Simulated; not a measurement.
{"formula": "MgHgSe2", "space_group": "P3m1", "property": "spin–orbit splittings at the band edges", "method": {"name": "r²SCAN with spin–orbit coupling", "program": "dft", "known_error": "In our tests on 11 semiconductors with no atom heavier than tellurium, r²SCAN's split-off energies were typically 5% under the measured ones (in Carrier and Wei, arXiv:cond-mat/0403409), while its gaps are usually too narrow, and its spin splittings have had only one test against measurement (Sakano et al., arXiv:1205.3005)."}, "notes": ["The bands, and so the gap, were made self-consistent with spin–orbit coupling, with no atom moved.", "The remaining notes are on the crystal's structure and ground state.", "Without spin–orbit coupling, a narrow gap in r²SCAN+rVV10 of a compound of Sb, Te, Hg or Tl can be too wide as well as too narrow."], "caution": "Some of these results are doubtful; see the notes after them.", "structure": {"cell": {"a": 4.279, "c": 6.94}, "sites": [["Mg", "1a", 0, 0, 0], ["Hg", "1b", "1/3", "2/3", 0.4892], ["Se", "1a", 0, 0, 0.6283], ["Se", "1b", "1/3", "2/3", 0.106]], "relaxed_in": "r²SCAN+rVV10", "starting_structure": "a calculated one from the Open Quantum Materials Database"}, "values": {"r²SCAN_gap_without_the_coupling_eV": 0.71, "r²SCAN_gap_with_the_coupling_eV": 0.62, "valence_top_at": "Γ", "conduction_bottom_at": "Γ", "valence_spin_splitting_meV": 0, "valence_spin_splitting_coefficient_α_eV_Å": 0.06, "conduction_spin_splitting_meV": 0, "conduction_spin_splitting_coefficient_α_eV_Å": 0.31}, "ground_state": {"method": "r²SCAN+rVV10", "program": "dft", "energy_above_hull_meV_per_atom": 38, "magnetic_order": "none"}, "notes_on_the_results": {"notes": ["Without the coupling, the valence edge at Γ has three levels within 381 meV. With it, the second pair of levels there lies 116 meV lower than the first, and the third 521 meV lower. The closest fit to one threefold level has a split-off energy of 275 meV. That doesn't count as a value, since levels so far apart may be unrelated, and fit by chance.", "Without the coupling, the conduction edge isn't a threefold level that lies clear of the other bands, so it gets no split-off energy.", "Spins at the valence edge: the band's two branches lie within 1 meV of each other. Near Γ they part by 2αk, with a linear coefficient α of 0.06 eV Å along [0 0 1] and next to nothing across it. The two branches carry next to no spin.", "Spins at the conduction edge: the band's two branches lie within 1 meV of each other. Near Γ they part by 2αk, with a linear coefficient α of 0.31 eV Å across [0 0 1] and next to nothing along it. The spins circle round the point at right angles to k, in Rashba's pattern. Their component along any one axis makes up at most 50% of their squared length, with each direction of k weighted by its splitting squared. By the same measure, Rashba's pattern makes up 100%."]}, "run_times": {"this_property": ["r²SCAN single point, 2 runs (4 atoms): 5 s (108 k-points) and 10 s (450 k-points) on 4 vCPUs (AMD EPYC).", "r²SCAN single point with band energies, 2 runs (4 atoms, 243 k-points): 5 s (bands at 4 k-points) and 13 s (bands at 173 k-points) on 4 vCPUs (AMD EPYC).", "r²SCAN+SOC single point with band energies (4 atoms, 196 k-points, with a search for the band edges over many further k-points): 10 s on 16 vCPUs (AMD EPYC).", "Together these used 4.9 vCPU-minutes."]}}